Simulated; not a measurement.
{"formula": "Ba2Rh3IrO12", "space_group": "R3m", "property": "relaxed structure and formation energy", "method": {"name": "r²SCAN", "program": "Our DFT code, and our DFT code for spin–orbit coupling, in r²SCAN's locally collinear form", "known_error": "On oxides and halides in our tests, it missed measured formation enthalpies by 0.07 eV per atom and volumes by 1% on average. Its competing phases and elements may have used any of our builds. Put on one zero, their energies agreed within 0.13 meV per atom in nine of ten, but about one magnetic run in fifty ended in another state."}, "notes": ["A learned potential took the relaxation's first steps, and DFT finished it. No distortion of lower symmetry was looked for, except any that an order of spins or orbitals brings, so the crystal may be unstable against one.", "The values with spin–orbit coupling rest on a further run, with no atom moved and the spins started along c. All the others leave it out. In our tests on six compounds, our DFT code and VASP differed by 0.01 eV per atom on average in the coupling's effect on the formation energy.", "The hull is built from a list of measured and predicted phases of these elements, in the same method. Most of those were relaxed by a learned potential and then loosely by DFT, which in a few left the potential's cell as it was.", "In our tests the cohesive energies of 22 transition metals missed by 0.4 eV per atom on average, and a compound carries its elements' errors in proportion.", "The states at the Fermi level are averaged over about 0.1 eV.", "A label such as Ba1 counts that element's sites, in the structure's order.", "The formation energy is relative to bcc Ba, fcc Rh, fcc Ir and O₂ molecules.", "Our list of phases has no other structure of this formula, so none was compared.", "Without a U, r²SCAN can turn an insulating oxide or halide with moments into a metal.", "The magnetic orders were compared without spin–orbit coupling, which is strong on Rh and Ir, and can change which is lowest.", "r²SCAN can give a metal moments that are too large, or that the real one lacks, and can choose the wrong order."], "caution": "Some of these results are doubtful; see the notes after them.", "values": {"formation_energy_eV_per_atom": -1.308, "energy_above_hull_meV_per_atom": 94, "cohesive_energy_eV_per_atom": 4.73, "band_gap_eV": 0.0, "states_at_fermi_level_per_eV_per_atom": 0.43, "unenhanced_sommerfeld_coefficient_mJ_per_K2_per_mol_of_atoms": 1.01, "density_g_per_cm3": 6.43, "volume_Å3_per_atom": 13.88, "magnetic_order": "ferrimagnetic", "kind_of_order_is_decided_in_this_method": false, "net_moment_μB_per_formula_unit": 3.72, "formation_energy_with_spin_orbit_eV_per_atom": -1.318, "band_gap_with_spin_orbit_eV": 0.0, "states_at_fermi_level_with_spin_orbit_per_eV_per_atom": 0.39, "dimensions_of_bonding": 3, "is_polar": true, "nearest_neighbours_Å": {"Ir–O": 1.89, "Rh–O": 1.92, "Ba–O": 2.66}, "neighbours": {"Ba1": "9 O (3 at 2.71, 3 at 2.91 and 3 at 3.32 Å) [6 more O at 3.66 Å]", "Ba2": "9 O (3 at 2.66, 3 at 3.11 and 3 at 3.39 Å) [6 more O at 3.57 Å]", "Rh": "6 O (1 at 1.92, 2 at 1.94 and 3 at 1.96 Å) [RhO₆ octahedron, angles 81 to 100°]", "Ir": "6 O (3 at 1.89 and 3 at 1.90 Å) [IrO₆ octahedron, angles 85 to 96°]", "O1": "1 Ir at 1.90 Å, 1 Rh at 1.96 Å (Ir–O–Rh 135°) and 1 Ba at 2.71 Å", "O2": "2 Rh at 1.96 Å (130° apart) and 2 Ba at 2.66 and 2.91 Å", "O3": "2 Rh at 1.94 Å (130° apart) and 2 Ba at 3.11 and 3.32 Å", "O4": "1 Ir at 1.89 Å, 1 Rh at 1.92 Å (Ir–O–Rh 134°) and 1 Ba at 3.39 Å"}, "shortest_distances_of_other_pairs_Å": {"Rh–Rh": 3.5, "Rh–Ir": 3.52, "Ba–Rh": 3.66}, "lowest_mixture_of_other_formulas": [{"formula": "RhO2", "space_group": "P4_2/mnm", "share_of_atoms": 0.417, "formation_energy_eV_per_atom": -0.956, "structure_is_from": "the Materials Project"}, {"formula": "Ba3Ir2O9", "space_group": "R-3c", "share_of_atoms": 0.389, "formation_energy_eV_per_atom": -1.912, "structure_is_from": "Alexandria"}, {"formula": "BaRhO3", "space_group": "Pnma", "share_of_atoms": 0.139, "formation_energy_eV_per_atom": -1.864, "structure_is_from": "our own calculations"}, {"formula": "O2", "space_group": "C2/m", "share_of_atoms": 0.056, "formation_energy_eV_per_atom": -0.028, "structure_is_from": "the Materials Project"}], "energy_above_that_mixture_meV_per_atom": 94}, "structure": {"cell": {"a": 7.055, "c": 17.383}, "sites": [["Ba", "3a", 0, 0, 0], ["Ba", "3a", 0, 0, 0.25], ["Rh", "9b", 0.1655, 0.8345, 0.4924], ["Ir", "3a", 0, 0, 0.6614], ["O", "9b", 0.1313, 0.8687, 0.6025], ["O", "9b", 0.1313, 0.8687, 0.86], ["O", "9b", 0.1932, 0.8068, 0.134], ["O", "9b", 0.2007, 0.7993, 0.3846]], "relaxed_in": "r²SCAN", "before_relaxation": {"source": "a calculated one from the Alexandria database", "space_group": "R-3m", "cell": {"a": 7.063, "c": 17.734}, "sites": [["Ba", "6c", 0, 0, 0.3775], ["Rh", "9d", 0.5, 0, 0.5], ["Ir", "3a", 0, 0, 0], ["O", "18h", 0.1344, 0.8656, 0.9435], ["O", "18h", 0.1374, 0.8626, 0.1958]]}}, "notes_on_the_results": {"notes": ["The crystal's relaxation began in space group R-3m with 18 atoms in the primitive cell, and didn't keep that symmetry.", "Through its 9 O, Ba1 shares faces with 1 Ba and 3 Rh, and corners with 3 Ba, 6 Rh and 3 Ir. Through its 9 O, Ba2 shares a face with 1 Ba, edges with 6 Rh, and corners with 3 Ba, 3 Rh and 3 Ir. Through its 6 O, Rh shares a face with 1 Ba, edges with 2 Ba, and corners with 3 Ba, 4 Rh (Rh–O–Rh 130°) and 2 Ir. Through its 6 O, Ir shares corners with 6 Ba and 6 Rh.", "The magnetic order is undecided, since the lowest states are too close to rank with confidence.", "With spin–orbit coupling, Ir's spin density can point many ways within each atom, and r²SCAN has no unique form for that. The run with it takes the locally collinear form, which follows the spin's direction at each point. The gap and Ir's spin can depend strongly on that choice, and on the code. The projected form, which is our DFT code's default and takes only the spin along one axis, tends to give narrower gaps, and the multicollinear form wider ones. None is known to be the most accurate. We haven't tested this form's energies or densities of states against another code."]}, "run_times": {"relaxation_and_ground_state": ["The learned potential PET-MAD, first guess at the structure, which DFT may not use (18 atoms): 20 s on 4 vCPUs (AMD EPYC).", "Our DFT code, r²SCAN single point (18 atoms, 50 k-points, spin-polarised): 6.7 min on 4 vCPUs (Intel Xeon).", "Our DFT code, r²SCAN relaxation, 5 runs: from 19 s (18 atoms, 196 k-points, 7 steps) to 8.8 min (36 atoms, 81 k-points, spin-polarised, 14 steps) on 16 vCPUs, summing to 14 min.", "Our DFT code, r²SCAN single point, 3 runs (18 atoms, 4×4×4 k-mesh, light settings): from 6 s to 10 s (spin-polarised) on 4 vCPUs (AMD EPYC), summing to 24 s.", "Our DFT code, r²SCAN single point, 15 runs (spin-polarised): from 16 s (18 atoms, 4×4×4 k-mesh, light settings) to 5.0 min (36 atoms, 256 k-points) on 16 vCPUs (Intel Xeon), summing to 16 min.", "Our DFT code, r²SCAN single point with band energies, 2 runs (18 atoms, 7×7×7 k-mesh, spin-polarised): 78 s (bands at 47 k-points) and 2.4 min (bands at 271 k-points) on 16 vCPUs (Intel Xeon).", "Our DFT code, r²SCAN single point (18 atoms, 4×4×4 k-mesh, with the density of states on a finer mesh, spin-polarised): 4.1 min on 4 vCPUs (Intel Xeon).", "Our DFT code, r²SCAN+SOC single point (18 atoms, 4×4×4 k-mesh, with the density of states on a finer mesh): 64 min on 4 vCPUs (Intel Xeon).", "Together these used 14 vCPU-hours."]}}